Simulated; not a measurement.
{"formula": "Zr8Ga2C3N3", "space_group": "P-3m1", "property": "optical response and colour of a metal", "method": {"name": "r²SCAN", "program": "dft", "known_error": "In our tests on 21 metals, its reflectance near 633 nm missed the measured one by 4 percentage points in the median, but by 19 to 28 in copper, TiN and AuAl₂, and in an earlier test by 38 in VN."}, "notes": ["The spectrum is that of independent particles, without local fields or spin–orbit coupling. The free electrons' damping isn't calculated, but taken as 0.1 eV. The transitions between bands are smeared by 0.1 eV, and their lifetimes, which would smooth peaks and dips, are left out.", "A reflectance is a flat surface's at normal incidence, and the colour is that of its mirror reflection in daylight. They and ε are means over polarisations. The film is free-standing and has that mean ε, and the sunlight is AM1.5G. The sphere is far smaller than the wavelength, and a value for a range is a mean over photon energy.", "The lowest plasmon is taken as the first energy at which ε₁ rises through zero with an ε₂ under 2, or under 5 if that zero is sharp. The strongest peak of energy loss can lie far higher. Over 8 eV ε₁ often grazes zero, so the plasmon can be many eV wide, and another zero could have counted. Its energy hasn't been tested against measurement."], "values": {"unscreened_plasma_energy_of_free_electrons_eV": 2.77, "least_unscreened_plasma_energy_over_polarisations_eV": 1.87, "polarisation_of_plasmon_and_onset": "across c", "lowest_plasmon_eV": 15.68, "interband_onset_eV": null, "reflectance_percent": {"450 nm": 46, "550 nm": 55, "633 nm": 58, "650 nm": 58}, "permittivity_at_633_nm": {"ε1": -2.1, "ε2": 23}, "interband_ε2": {"0.5 eV": 57, "0.75 eV": 47, "1 eV": 33, "1.25 eV": 24, "1.5 eV": 24, "2 eV": 22, "3 eV": 10, "5 eV": 7.6}, "plasmonic_quality_−ε1/ε2_at_633_nm": 0.09, "colour_CIELAB": {"L*": 79, "a*": -2, "b*": 8, "C*": 9}, "sunlight_absorbed_by_an_opaque_piece_percent": 43, "daylight_through_a_10_nm_film_percent": 24, "width_of_hyperbolic_range_eV": 0.0, "absorption_of_a_small_sphere_in_water_um2_per_um3": {"400 to 700 nm": 19, "700 to 1350 nm": 5.2}, "mean_interband_ε2_from_800_to_2500_nm": 35}, "structure": {"cell": {"a": 3.308, "c": 24.607}, "sites": [["Zr", "2c", 0, 0, 0.1612], ["Zr", "2c", 0, 0, 0.344], ["Zr", "2d", "1/3", "2/3", 0.0536], ["Zr", "2d", "1/3", "2/3", 0.4457], ["Ga", "2d", "1/3", "2/3", 0.2536], ["C", "1a", 0, 0, 0], ["C", "2d", "1/3", "2/3", 0.8865], ["N", "1b", 0, 0, 0.5], ["N", "2d", "1/3", "2/3", 0.6056]], "relaxed_in": "r²SCAN", "starting_structure": "a calculated one from the Open Quantum Materials Database"}, "ground_state": {"method": "r²SCAN", "program": "dft", "energy_above_hull_meV_per_atom": 62, "magnetic_order": "none"}, "notes_on_the_results": {"notes": ["The free electrons' plasma energy is 2.77 eV (3.1 across c and 1.9 along c). The plasmon is given for light polarised across c, where the crystal conducts best. That polarisation's ε₁ first rises through zero at 1.33 eV, but with an ε₂ of 23 that is too damped to count as a plasmon. The lowest zero that is sharp, or has little loss, is the plasmon at 15.68 eV.", "For light polarised across c, the ε₂ of the transitions between bands is already over 1 at 0.3 eV, the lowest energy that is looked at, so no onset is given. A clear window, in which it stays under 1 just above the plasmon, is looked for only where the plasmon lies under 5 eV.", "At 633 nm, by axis, ε is −4.7 + 20i across c and 3.2 + 28i along c.", "Between 0.5 and 5 eV, a small sphere of it in water absorbs with its most prominent peak at 3.80 eV, where its cross-section for each volume is 43 μm² per μm³ and ε is −0.76 + 7.5i for the polarisation that absorbs most. The sphere's plasmon needs ε₁ near −3.5 and a small ε₂.", "From 0.55 eV to 1.33 eV, ε₁ is negative for one polarisation and positive for another, and that is the widest of several such stretches. But to count as hyperbolic it has to be larger in size than ε₂ in both, and no such range is 0.05 eV wide. Within that stretch it comes nearest at 0.82 eV, where ε is −13 + 45i across c and 13 + 45i along c."]}, "run_times": {"this_property": ["r²SCAN single point with independent-particle optics (16 atoms, 338 k-points, 188 bands, k·p interpolation between the k-points): 2.5 min on 4 vCPUs (AMD EPYC)."]}}